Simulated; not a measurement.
{"formula": "Rb3Sb2Br9", "space_group": "P2_1/c", "property": "Bader charges", "method": {"name": "r²SCAN+rVV10, with Bader's analysis of the density", "program": "our DFT code", "known_error": "In our tests on over 100 crystals, our DFT code's and VASP's mean charges of an element differed by 0.01 e in the median, and by about 0.3 e at most, in perchlorates, where our DFT code's match a calculation with all the electrons."}, "notes": ["Sites are numbered by element in the order of the structure's list, and are given only where an element's atoms differ by 0.05 e or more.", "A Bader charge is not an oxidation state: in a salt it's usually smaller, and in an alloy it also counts how the atoms share the space.", "Our own script averages the atoms' charges, and gives any maximum of the density on a bond between two like atoms of a non-metal or metalloid to those atoms.", "The values leave out spin–orbit coupling.", "The remaining notes are on the crystal's structure and ground state.", "The gap of a halide in r²SCAN+rVV10 is typically 25 to 35% too narrow, by our tests.", "With spin–orbit coupling a gap in r²SCAN+rVV10 is usually too narrow, so it needn't be nearer the real one than the gap without."], "caution": "The crystal's structure or ground state is in some doubt; see the notes after the results.", "values": {"mean_charges_e": {"Rb": 0.86, "Sb": 1.41, "Br": -0.6}, "charges_of_unlike_sites_e": {"Br1": -0.64, "Br2": -0.57, "Br3": -0.57, "Br4": -0.58, "Br5": -0.64, "Br6": -0.58, "Br7": -0.58, "Br8": -0.59, "Br9": -0.66}, "mean_basin_volumes_Å3": {"Rb": 29.5, "Sb": 20.4, "Br": 40.5}}, "structure": {"cell": {"a": 13.601, "b": 7.556, "c": 23.527, "beta": 124.83}, "sites": [["Rb", "4e", 0.0469, 0.0262, 0.3969], ["Rb", "4e", 0.3062, 0.5216, 0.7758], ["Rb", "4e", 0.38, 0.0182, 0.0639], ["Sb", "4e", 0.1761, 0.5071, 0.3429], ["Sb", "4e", 0.3179, 0.5065, 0.1547], ["Br", "4e", 0.0529, 0.6781, 0.7563], ["Br", "4e", 0.0935, 0.5642, 0.4204], ["Br", "4e", 0.1427, 0.1987, 0.5588], ["Br", "4e", 0.1841, 0.7009, 0.6086], ["Br", "4e", 0.2428, 0.0735, 0.7465], ["Br", "4e", 0.2942, 0.2148, 0.4132], ["Br", "4e", 0.3711, 0.7068, 0.4227], ["Br", "4e", 0.4028, 0.5566, 0.0774], ["Br", "4e", 0.477, 0.1942, 0.2207]], "relaxed_in": "r²SCAN+rVV10", "starting_structure": "a calculated one from the Materials Project"}, "ground_state": {"method": "r²SCAN+rVV10", "program": "our DFT code", "energy_above_hull_meV_per_atom": 0, "magnetic_order": "none"}, "notes_on_the_results": {"notes": ["The remaining notes are on the crystal's structure and ground state.", "The ground state's band edges weren't searched for again with spin–orbit coupling, so its gap with that may be too wide."]}, "run_times": {"this_property": ["Our DFT code, r²SCAN+rVV10 single point with Bader charges (56 atoms, 24 k-points): 68 s on 16 vCPUs (AMD EPYC)."]}}